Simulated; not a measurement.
{"formula": "K2AgP", "space_group": "Cmcm", "property": "Seebeck coefficient against doping and temperature", "of": {"carriers": "electrons"}, "method": {"name": "Boltzmann equation at a constant relaxation time, on HSE06's bands with spin–orbit coupling, as our own script fitted them to its levels and r²SCAN's", "program": "The DFT code and BoltzTraP2 26.3.1", "known_error": "In our only tests with gaps over 1 eV in r²SCAN, on three oxides and TiCoSb, whose gaps reach 2.2 eV, it fell short of all 14 measured coefficients, typically by a third."}, "notes": ["BoltzTraP2 interpolated the bands from 259 k-points that symmetry leaves distinct, and misses further points near the edges by about 1 meV.", "Each mass is that of one parabolic band with as many electrons and the same conductivity or Seebeck coefficient.", "The values without an axis are for grains of all orientations side by side.", "While one sign of carrier conducts, the coefficient depends on how the relaxation time changes with energy, and not on its length. The second set of values has scattering in proportion to the density of states, which in doped crystals missed measurements by more, nearly always falling short, and sometimes had the wrong sign.", "Doping only moves the Fermi level in the static crystal's bands, which is crude at 10²¹ per cm³. Phonon drag and polarons are left out, and whether the crystal can be so doped or so heated isn't calculated.", "The remaining notes are on the crystal's structure and ground state.", "The gap in r²SCAN+rVV10 is typically 20 to 30% too narrow, by our tests."], "caution": "Some of these results are doubtful; see the notes after them.", "structure": {"cell": {"a": 9.729, "b": 7.679, "c": 5.873}, "sites": [["K", "8g", 0.1704, 0.3605, 0.25], ["Ag", "4a", 0, 0, 0], ["P", "4c", 0, 0.7458, 0.25]], "relaxed_in": "r²SCAN+rVV10", "starting_structure": "a measured one from the Crystallography Open Database"}, "values": {"net_doping_per_cm3": [1e+18, 1e+19, 1e+20, 1e+21], "seebeck_coefficient_microvolt_per_K": {"300 K": [-401, -210, -67, null], "600 K": [-492, -297, -128, -58], "900 K": [-555, -358, -180, -82]}, "seebeck_coefficient_with_scattering_by_density_of_states_microvolt_per_K": {"300 K": [-352, -166, -36, null], "600 K": [-438, -244, -77, 22], "900 K": [-489, -292, -112, 12]}, "seebeck_coefficient_by_axis_microvolt_per_K": {"a": {"300 K": [-397, -206, -62, null], "600 K": [-484, -289, -116, -37], "900 K": [-538, -342, -160, -80]}, "b": {"300 K": [-403, -211, -65, null], "600 K": [-490, -294, -119, -29], "900 K": [-543, -346, -162, -68]}, "c": {"300 K": [-401, -210, -69, null], "600 K": [-495, -300, -132, -64], "900 K": [-561, -365, -188, -84]}}, "conductivity_over_relaxation_time_1e18_per_ohm_m_s": {"300 K": [0.073, 0.72, 6.7, null], "600 K": [0.069, 0.69, 6.4, 46], "900 K": [0.065, 0.64, 6.1, 43]}, "conductivity_over_relaxation_time_by_axis_1e18_per_ohm_m_s": {"a": {"300 K": [0.041, 0.4, 3.5, null], "600 K": [0.037, 0.37, 3.3, 14], "900 K": [0.033, 0.32, 2.9, 14]}, "b": {"300 K": [0.031, 0.31, 2.8, null], "600 K": [0.029, 0.29, 2.7, 12], "900 K": [0.026, 0.26, 2.4, 12]}, "c": {"300 K": [0.15, 1.5, 14, null], "600 K": [0.14, 1.4, 13, 110], "900 K": [0.13, 1.3, 13, 100]}}, "fermi_level_above_the_conduction_band_bottom_eV": {"300 K": [-0.06, 0.01, 0.15, null], "600 K": [-0.17, -0.04, 0.13, 0.49], "900 K": [-0.3, -0.12, 0.1, 0.47]}, "conductivity_mass_in_electron_masses": {"300 K": [0.39, 0.39, 0.42, null], "600 K": [0.41, 0.41, 0.44, 0.62], "900 K": [0.44, 0.44, 0.46, 0.65]}, "seebeck_mass_in_electron_masses": {"300 K": [0.49, 0.48, 0.5, null], "600 K": [0.5, 0.5, 0.53, 0.98], "900 K": [0.54, 0.54, 0.58, 0.96]}, "highest_power_factor_over_relaxation_time_1e10_W_per_m_K2_s": {"300 K": 5.1, "600 K": 15, "900 K": 29}, "doping_at_that_power_factor_per_cm3": {"300 K": 9e+20, "600 K": 1e+21, "900 K": 1e+21}, "seebeck_coefficient_at_that_power_factor_microvolt_per_K": {"300 K": -34, "600 K": -58, "900 K": -82}, "with_a_coefficient_of_at_least_100_microvolt_per_K": {"highest_power_factor_over_relaxation_time_1e10_W_per_m_K2_s": {"300 K": 3.6, "600 K": 11, "900 K": 26}, "doping_at_that_power_factor_per_cm3": {"300 K": 3e+19, "600 K": 2e+20, "900 K": 5e+20}, "seebeck_coefficient_at_that_power_factor_microvolt_per_K": {"300 K": -137, "600 K": -100, "900 K": -100}}, "gap_of_these_bands_eV": 1.83}, "ground_state": {"method": "r²SCAN+rVV10", "program": "dft", "energy_above_hull_meV_per_atom": 0, "magnetic_order": "none"}, "notes_on_the_results": {"notes": ["The bands are r²SCAN's, corrected by a fit to HSE06's own levels at 40 k-points. Near the edges the fit misses a point that is left out of it by about 6 meV, on average.", "The bands have a gap of 1.83 eV, against a gap of 1.45 eV in r²SCAN with spin–orbit coupling.", "Within 0.3 eV of their bottom, the conduction bands have minima at Γ (one valley).", "A null Seebeck coefficient at one doping is where the Fermi level would lie over 0.5 eV beyond the gap, which wasn't calculated.", "The highest power factor is sought among the dopings of 10¹⁷ to 10²¹ per cm³ that give the coefficient the carriers' own sign, and leave the Fermi level within 0.5 eV of the gap. At 300, 600 and 900 K it is still rising at one of those limits. At 300, 600 and 900 K its coefficient is under 100 μV/K in size, so the carriers' own conduction of heat would leave a poor thermoelectric."]}, "run_times": {"this_property": ["r²SCAN single point, 2 runs (8 atoms): 6 s (48 k-points) and 10 s (180 k-points) on 4 vCPUs (AMD EPYC).", "r²SCAN single point with band energies, 2 runs (8 atoms, 48 k-points): 6 s (bands at 8 k-points) and 13 s (bands at 70 k-points) on 4 vCPUs.", "r²SCAN+SOC single point with band energies, 5 runs (8 atoms, 48 k-points): from 8 s (bands at 13 k-points) to 44 s (bands at 164 k-points) on 16 vCPUs (AMD EPYC), summing to 93 s.", "r²SCAN+SOC single point with band energies, 2 runs (8 atoms, 48 k-points): 14 s (bands at 8 k-points) and 15 s (bands at 4 k-points) on 4 vCPUs (AMD EPYC).", "Gaussian-process model of a hybrid's correction to the bands, 3 runs: 2 s each on 4 vCPUs (AMD EPYC), summing to 6 s.", "HSE06+SOC single point with band energies, 2 runs (8 atoms, 3×3×3 k-mesh, light settings): 57 s (bands at 14 k-points) and 71 s (bands at 18 k-points) on 16 vCPUs (AMD EPYC).", "BoltzTraP2, band interpolation and Boltzmann transport (8 atoms, 8 bands, 259 irreducible k-points): 11 s on 4 vCPUs (AMD EPYC).", "BoltzTraP2, band interpolation and search for valleys (8 atoms, 8 bands, 259 irreducible k-points): 7 s on 4 vCPUs (AMD EPYC).", "Together these used 65 vCPU-minutes."]}}